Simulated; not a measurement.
{"formula": "Cs2ZnGe3Te8", "space_group": "P2_12_12_1", "property": "relaxed structure and ground state", "method": {"name": "optB86b-vdW", "program": "VASP 6.6.1", "in_general": "The crystal is relaxed with density functional theory in VASP, a plane-wave PAW code, using optB86b-vdW, a nonlocal van der Waals functional, with spin. DFT starts from a learned potential's guess (PET-MAD or PET-OMat) where that lies near the starting structure, and from the starting structure too where the guess goes far. A few collinear magnetic orders are tried wherever a moment survives, and the relaxation keeps the starting symmetry unless such an order lowers it. All this is at 0 K, for perfectly ordered crystals, without zero-point energy, spin–orbit coupling or a Hubbard U. VASP gives the energies, forces and stresses, and our own optimiser moves the atoms and the cell, with the stress corrected for the finite cutoff.", "caveats": ["Spin–orbit coupling, which is left out, may narrow or close this gap. In our tests on 257 tellurides, pooled over methods from PBE and r²SCAN to hybrids and G₀W₀, it took 0.2 eV off the gap in the median, and up to 0.6."]}, "values": {"volume_Å3_per_atom": 35.78, "density_g_per_cm3": 5.2, "formation_energy_eV_per_atom": -0.4, "band_gap_eV": 0.37, "least_direct_gap_eV": 0.39, "magnetic_order": "none"}, "structure": {"cell": {"a": 8.167, "b": 13.029, "c": 18.829}, "sites": [["Cs", "4a", 0.2497, 0.1095, 0.4508], ["Cs", "4a", 0.2328, 0.8201, 0.3487], ["Zn", "4a", 0.0139, 0.0019, 0.1562], ["Ge", "4a", 0.001, 0.5106, 0.8488], ["Ge", "4a", 0.2283, 0.5748, 0.5193], ["Ge", "4a", 0.247, 0.5608, 0.1744], ["Te", "4a", 0.0086, 0.8757, 0.5443], ["Te", "4a", 0.0141, 0.878, 0.7591], ["Te", "4a", 0.027, 0.1209, 0.2716], ["Te", "4a", 0.0403, 0.1282, 0.0448], ["Te", "4a", 0.2358, 0.3733, 0.5409], ["Te", "4a", 0.2394, 0.3737, 0.3417], ["Te", "4a", 0.2448, 0.1376, 0.6523], ["Te", "4a", 0.2621, 0.3599, 0.1536]], "relaxed_in": "optB86b-vdW", "starting_structure": "a measured one from the Crystallography Open Database", "before_relaxation": {"space_group": "P2_12_12_1", "cell": {"a": 8.134, "b": 13.114, "c": 18.826}, "sites": [["Cs", "4a", 0.2474, 0.1158, 0.4498], ["Cs", "4a", 0.2467, 0.8198, 0.3487], ["Zn", "4a", 0.0118, 0.0002, 0.1543], ["Ge", "4a", 0.004, 0.5141, 0.847], ["Ge", "4a", 0.2366, 0.57, 0.517], ["Ge", "4a", 0.2428, 0.5558, 0.1761], ["Te", "4a", 0.0087, 0.8841, 0.5472], ["Te", "4a", 0.0134, 0.8905, 0.7621], ["Te", "4a", 0.0201, 0.1203, 0.268], ["Te", "4a", 0.0296, 0.1245, 0.0426], ["Te", "4a", 0.2394, 0.3754, 0.5457], ["Te", "4a", 0.2402, 0.3736, 0.3427], ["Te", "4a", 0.2434, 0.1342, 0.6518], ["Te", "4a", 0.2457, 0.3614, 0.1473]]}}, "measured": ["Measured at an unlisted temperature: a = 8.134 Å, b = 13.114 Å and c = 18.826 Å (Morris et al., Chemistry of Materials, 2013; COD 4001808). The relaxed volume is 0.2% smaller. In the measured cell, the relaxed fractional coordinates put every atom within 0.18 Å of its measured place."], "notes_on_the_results": {"notes": ["Relaxed Cs₂ZnGe₃Te₈: space group P2_12_12_1, 56 atoms in the primitive cell, 35.78 Å³ per atom, 5.20 g/cm³", "Neighbours: Cs1 has 9 Te at 3.81 to 4.21 Å. Cs2 has 10 Te at 3.74 to 4.50 Å and 1 Cs at 4.23 Å [1 more Te at 4.75 Å]. Zn has 4 Te (1 at 2.66, 2 at 2.67 and 1 at 2.68 Å) [ZnTe₄ tetrahedron, angles 98 to 117°]. Ge1, Ge2 and Ge3 have 4 Te at 2.58 to 2.67 Å [GeTe₄ tetrahedron, angles 98 to 117°]. Te1 and Te5 have 2 Ge at 2.66 to 2.67 Å (80 to 99° apart) and 3 Cs at 3.83 to 4.21 Å. Te2 and Te8 have 2 Ge at 2.64 to 2.67 Å (80 to 97° apart) and 2 Cs at 4.01 to 4.16 Å. Te3 and Te4 have 1 Ge at 2.58 to 2.60 Å, 1 Zn at 2.67 Å (Ge–Te–Zn 96 to 98°) and 3 Cs at 3.84 to 4.50 Å. Te6 has 1 Ge at 2.61 Å, 1 Zn at 2.66 Å (Ge–Te–Zn 106°) and 1 Cs at 4.01 Å. Te7 has 1 Ge at 2.60 Å, 1 Zn at 2.68 Å (Ge–Te–Zn 98°) and 2 Cs at 3.74 and 3.81 Å. The shortest Ge–Ge distance is 3.42 Å and Zn–Ge 3.91 Å.", "Formation energy: −0.400 eV per atom, from bcc Cs (space group Im-3m), hcp Zn (space group P6_3/mmc), Ge (space group Fd-3m) and trigonal Te (space group P3_121).", "Magnetism: no moments survive from a start with parallel spins.", "Band gap (optB86b-vdW): 0.37 eV, indirect, from Γ to a point near k = (0, 0.31, 0). At their nearest, the two edges' k-points lie 0.15 Å⁻¹ apart. The least direct gap is 0.39 eV, at a point near k = (0, 0.17, 0). Spin–orbit coupling, which is left out, may narrow or close this gap. In our tests on 257 tellurides, pooled over methods from PBE and r²SCAN to hybrids and G₀W₀, it took 0.2 eV off the gap in the median, and up to 0.6. Here k is in the reciprocal axes of the conventional cell."]}, "run_times": {"this_calculation": ["The learned potential PET-MAD, first guess at the structure, which DFT may not use (56 atoms): 23 s on 4 vCPUs (AMD EPYC).", "VASP, optB86b-vdW single point, 2 runs (56 atoms): 11 min (4 k-points, spin-polarised, light settings) and 34 min (16 k-points) on 32 vCPUs.", "The learned potential PET-OMat, finite-difference Hessian to precondition DFT's relaxation, 2 runs (56 atoms): 20 to 23 s each on 4 vCPUs (AMD EPYC).", "VASP, optB86b-vdW relaxation, 2 runs (56 atoms): 46 min (12 k-points, 4 steps) and 1.8 h (6 k-points, 9 steps) on 32 vCPUs (AMD EPYC).", "VASP, optB86b-vdW single point with band energies (56 atoms, 12 k-points, bands at 50 k-points): 77 min on 32 vCPUs (AMD EPYC).", "Together these used 147 vCPU-hours."]}}